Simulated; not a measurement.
{"fragment": "Sc(Me-amd)3", "formula": "ScC12H27N6", "covered_by": "C2H5*, 7 in the cell, or 3.4 a nm²", "abbreviations": {"Me-amd": "N,N'-dimethylacetamidinate, C4H9N2"}, "face": "Al₃Sc(111)", "about": "Part of a network of reactions for the thermal atomic layer deposition of Al3Sc on itself. The slab was cut from the crystal at rev-vdW-DF2's lattice (a = 4.094 Å), and is 7.3 Å thick, with its lowest 50% of atoms held and Al and Sc outermost. In rev-vdW-DF2 it had the lowest surface energy of 9 endings of 5 low-index faces that aren't polar, each in its smallest cell, at chemical potentials midway between those of the film's equilibria with its two neighbouring solids. In rev-vdW-DF2's tests of this slab with Cl, CO and an adatom, a finer k-mesh than the energies' moved an energy of adsorption by up to 0.03 eV (2.3%), a wider cell (where the site was the same) by 0.04 eV (2.8%), and more held layers by 0.11 eV (7.6%), where the percentages are of those energies' mean size.", "method": "Plane-wave PAW DFT in our DFT code. rev-vdW-DF2 made the structures and vibrations, from starts that learned potentials proposed, and r²SCAN+rVV10, optB88-vdW and RPBE are single points on those structures. optB88-vdW is close kin to rev-vdW-DF2, so their agreement shows little. RPBE has no dispersion, so it binds large fragments too weakly, to the slab and to each other. A star marks what is adsorbed. Energies are electronic, with no zero-point energy unless they say so. PET-MAD ran with D3 dispersion. The slab is Al84Sc28, with its lowest 56 atoms held, in a cell of 2.03 nm² by 30 Å, with a dipole correction. Its k-mesh is 2×2 shifted for structures and 2×2 shifted for energies, which are extrapolated from a Gaussian smearing of 0.2 eV. Each energy had a search for lower electronic states. rev-vdW-DF2's also tested for a magnet, and the other methods have spin only where it found one. In a bond or a structure the slab's atoms are marked (s) and the layer's (l), and z is from the slab's highest atom under the layer alone. Atoms count as bonded within 1.22 times the sum of their covalent radii plus 0.1 Å, and hollows of different stacking aren't told apart. Wavenumbers are with the slab held still, so by the reduced mass the stretch of a bond to one of its atoms is too low, by up to about half where that atom is much the lighter. The layer is held still too, so the stretch of a heavy atom's bond to one of its light atoms can be several times too low. The layer's copies are spectators, and whatever the equation names is added to them. Every structure has that same count, which stay whole on the slab but are arranged anew, and its energy is taken against the layer alone, as its own search arranged it, which needn't be the lowest way. What is added can squeeze the spectators into the rest of a small cell, which can cost more than on a wide face at this coverage. Only a metal atom that is added, bare or in a complex, may bond to spectators, and not if one of its ligands is their like. Any other bond to one counts as another species, and so as another step. Whether such a layer would form, or last at a process's temperature, isn't tested here.", "the_layer_alone_in_rev-vdW-DF2": {"copies_by_their_bonds": {"C to 1 Al and 1 Sc; H to 1 Sc": 4, "C to 1 Al and 1 Sc; C to 1 Sc": 3}}, "known_errors": ["Against 9 binding energies of H, O and small molecules on Ru, Rh and Ir, derived from measurements, the mean absolute error was 0.33 eV (29% of the mean size) in rev-vdW-DF2, 0.49 (43%) in r²SCAN+rVV10, 0.33 (29%) in optB88-vdW and 0.29 (25%) in RPBE. In rev-vdW-DF2, all of them were too strong. RPBE's error is mostly that of NH₃ and two alkanes, which it binds too weakly or not at all. In rev-vdW-DF2, 7 differences between them of over 0.2 eV (0.61 on average) were 25% off, and 100% had the right sign. So rev-vdW-DF2 missed our pass mark (0.2 eV and 25%, with differences under 50% off and 85% right in sign). Trends between faces are barely tested. No measured case had a halogen, a precursor or a large ligand, or was on Mo or a compound.", "In all 26 whole reactions that were checked against tabulated enthalpies (of metal halides, carbonyls and RuO₄), all four methods put the way from the gaseous precursor to the film too far uphill, by a mean 1.6 to 1.9 eV a molecule (47% to 57% of the mean size). Their spread doesn't show this error, and how it's shared among the steps is unknown.", "That check is of clean faces. Among spectators only two values were checked, water's binding among O on Ru and CO's barrier to burning among O on Rh (with 0.44 of a layer, against the measured 0.5), and the mean absolute error was 0.18 eV (20% of the mean size) in rev-vdW-DF2, 0.33 (37%) in r²SCAN+rVV10, 0.18 (21%) in optB88-vdW and 0.27 (30%) in RPBE. These are too few for a pass.", "A lower arrangement may exist. A fragment that is no step's reactant has seldom had such a start.", "Of 161 random states and tops on covered faces, a search twice as long from another seed found one lower by over 0.1 eV for 29 (18%), by 1.12 eV at most, and only a higher one for 25. It found one for 1 of the 2 that had none.", "In 14 random cases with no spin in the narrower cells, VASP's r²SCAN+rVV10 gave the saddles' heights over their two ends within 0.008 eV of this program's on average (1.0% of their mean size), and 0.04 eV at worst."], "search": "The learned potential PET-MAD relaxed 56 starts, and then 64 changes to the lowest. The starts brought the free molecule down onto the layer or into a hole in it, or took its poses from the clean face, so a lower form may lie behind a barrier. Another learned potential relaxed the lowest again. DFT relaxed 6 of the proposed structures. The given state is from one that was taken from the path of a step.", "reaction": "Sc(Me-amd)3(g) → Sc(Me-amd)3*", "its_energy_eV": {"covered": {"rev-vdW-DF2": -1.41, "r²SCAN+rVV10": -1.43, "optB88-vdW": -1.85, "RPBE": 2.59, "range": "4.44 eV, 244% of their mean size (0.44 eV without RPBE)", "signs": "differ, but only by RPBE's"}, "clean": {"rev-vdW-DF2": -2.61, "r²SCAN+rVV10": -2.73, "optB88-vdW": -2.78, "RPBE": 0.24}}, "rise_from_the_clean_face_eV": {"rev-vdW-DF2": 1.2, "r²SCAN+rVV10": 1.29, "optB88-vdW": 0.93, "RPBE": 2.35, "range": "1.42 eV, 98% of their mean size (0.36 eV without RPBE)", "signs": "agree"}, "entrance": "PET-MAD pressed the molecule through the layer onto the slab and lifted it off in several ways, and DFT relaxed only the highest point of the lowest one or two, with the height of its centre held and springs that keep its bonds from stretching far, which can raise it. A point whose layer then moved by over 0.8 Å is passed over, so the easiest way in may be lower. It lay 5.4 Å from the slab, and at 0.35 eV against the free molecule in rev-vdW-DF2. It was still 1.4 Å above the layer there, so that energy probably comes from bending the molecule or rearranging the layer, which weren't told apart. It may be a real cost of getting ready to bind, or may be the search's.", "in_rev-vdW-DF2": {"bonded": "Sc to 3 Al and 1 Sc; N to 1 Sc (×2); N to 1 Al", "bonded_on_the_clean_face": "Sc to 3 Al and 1 Sc; N to 1 Sc (×2); N to 1 Al", "bonds_to_the_slab_Å": {"Sc1–Al(s)": [2.96, 3.13, 3.36], "Sc1–Sc(s)": [3.47], "N21–Sc(s)": [2.4], "N36–Sc(s)": [2.28], "N42–Al(s)": [2.05]}, "own_bonds_Å": {"Sc1–N6": 2.24, "C2–N6": 1.44, "Sc1–C7": 2.63, "N6–C7": 1.33, "C7–C8": 1.51, "Sc1–N12": 2.2, "C7–N12": 1.33, "N12–C13": 1.44, "Sc1–N21": 2.27, "C17–N21": 1.47, "Sc1–C22": 2.62, "N21–C22": 1.37, "C22–C23": 1.51, "Sc1–N27": 2.24, "C22–N27": 1.31, "N27–C28": 1.44, "C32–N36": 1.46, "N36–C37": 1.31, "C37–C38": 1.51, "Sc1–N42": 2.44, "C37–N42": 1.38, "N42–C43": 1.47}, "bader_charge_e": -0.54, "bader_charges_e": {"Sc1": 1.8, "C2": 0.37, "N6": -1.19, "C7": 0.99, "C8": -0.0, "N12": -1.21, "C13": 0.35, "C17": 0.3, "N21": -1.22, "C22": 0.98, "C23": 0.0, "N27": -1.23, "C28": 0.35, "C32": 0.31, "N36": -1.21, "C37": 0.97, "C38": 0.02, "N42": -1.36, "C43": 0.29}, "work_function_eV": {"the_layer_alone": 3.45, "with_it": 2.77}, "to_the_nearest_spectators_Å": ["H19–H(l) 1.91", "H46–H(l) 1.95", "H31–H(l) 2.10"], "structure_Å": "Sc1 0.00 0.00 2.42; C2 -0.86 -0.17 5.81; H3 -0.78 0.59 6.61; H4 -1.92 -0.22 5.52; H5 -0.60 -1.15 6.26; N6 -0.07 0.16 4.65; C7 1.26 0.24 4.71; C8 2.06 0.12 5.99; H9 1.43 0.07 6.88; H10 2.69 -0.79 5.95; H11 2.76 0.97 6.08; N12 1.85 0.43 3.53; C13 3.28 0.58 3.45; H14 3.83 -0.26 3.91; H15 3.58 0.64 2.39; H16 3.63 1.51 3.94; C17 1.42 -2.98 2.97; H18 1.34 -4.07 2.84; H19 2.35 -2.67 2.49; H20 1.50 -2.76 4.05; N21 0.31 -2.25 2.34; C22 -0.91 -2.40 2.93; C23 -1.24 -3.61 3.78; H24 -1.14 -3.36 4.85; H25 -2.28 -3.92 3.61; H26 -0.58 -4.45 3.56; N27 -1.72 -1.38 2.78; C28 -3.06 -1.38 3.32; H29 -3.34 -0.36 3.60; H30 -3.18 -2.03 4.20; H31 -3.78 -1.71 2.54; C32 2.23 4.04 2.79; H33 2.56 3.47 3.68; H34 1.94 5.06 3.11; H35 3.08 4.14 2.11; N36 1.15 3.36 2.08; C37 0.10 3.02 2.79; C38 -0.03 3.47 4.22; H39 0.75 2.98 4.84; H40 -1.00 3.24 4.66; H41 0.14 4.55 4.29; N42 -0.89 2.26 2.19; C43 -2.16 2.12 2.92; H44 -2.71 3.07 3.01; H45 -2.02 1.68 3.92; H46 -2.79 1.43 2.34; Sc(s) 0.62 -2.38 -0.04; Al(s) 1.25 0.42 -0.24; Al(s) -1.60 -0.48 -0.23; Al(s) -1.04 2.25 0.14; Sc(s) 1.71 3.24 -0.13; H(l) 4.15 -2.04 2.62; H(l) -4.35 0.47 1.68; H(l) -5.06 -3.30 2.04"}, "run_times": ["a search for a fragment's layers with the learned potential PET-MAD (287 atoms): 15,660 s on 16 vCPUs (Intel Xeon).", "anneals by molecular dynamics, and relaxations with a learned potential, and not DFT (161 atoms): 42 s on one shared H100.", "relaxations with a learned potential, and not DFT, 2 runs (161 to 207 atoms): 2 to 4 s each on one shared H100.", "rev-vdW-DF2 relaxation of a slab in our DFT code, 10 runs (161 to 207 atoms): 114 to 1,399 s each on 16 vCPUs (AMD EPYC, Intel Xeon).", "rev-vdW-DF2 single point on a slab in our DFT code, with a search for lower electronic states, 7 runs (161 to 207 atoms): 54 to 604 s each on 16 vCPUs (AMD EPYC, Intel Xeon).", "a search for a fragment's poses with the learned potential PET-MAD (158 atoms): 4,463 s on 16 vCPUs (AMD EPYC).", "a search for a fragment's poses among spectators with the learned potential PET-MAD (207 atoms): 5,028 s on 16 vCPUs (Intel Xeon).", "r²SCAN+rVV10 single point on a slab in our DFT code, with a search for lower electronic states, 4 runs (161 to 207 atoms): 143 to 386 s each on 16 vCPUs (AMD EPYC, Intel Xeon).", "optB88-vdW single point on a slab in our DFT code, with a search for lower electronic states, 4 runs (161 to 207 atoms): 73 to 189 s each on 16 vCPUs (AMD EPYC, Intel Xeon).", "RPBE single point on a slab in our DFT code, with a search for lower electronic states, 4 runs (161 to 207 atoms): 43 to 157 s each on 16 vCPUs (AMD EPYC, Intel Xeon).", "rev-vdW-DF2 force constants of an adsorbate by finite differences in our DFT code, 8 runs (207 atoms): 1,033 to 1,976 s each on 16 vCPUs (AMD EPYC, Intel Xeon).", "rev-vdW-DF2 relaxation with a molecule's height held in our DFT code, with the learned potential PET-MAD choosing the steps, 2 runs (207 atoms): 551 to 1,052 s each on 16 vCPUs (Intel Xeon)."]}